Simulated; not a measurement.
{"formula": "Rb4GaBr7", "space_group": "C2", "property": "band gap", "method": {"name": "HSE06, without phonons or spin–orbit coupling, but for the values that name the coupling", "program": "dft", "known_error": "In our tests on 31 oxides and halides of Zn, Cd, Ga, In, Ge, Sn or Sb, HSE06's gap was nearly always narrower than the measured one, by 0.55 eV on average."}, "structure": {"cell": {"a": 14.531, "b": 6.832, "c": 10.135, "beta": 118.89}, "sites": [["Rb", "4c", 0.1293, 0, 0.8153], ["Rb", "4c", 0.1446, 0.5075, 0.5046], ["Ga", "2a", 0, 0.5137, 0], ["Br", "2a", 0, 0.1745, 0], ["Br", "4c", 0.1009, 0.5038, 0.8221], ["Br", "4c", 0.1225, 0.0104, 0.4754], ["Br", "4c", 0.1398, 0.6959, 0.1774]], "relaxed_in": "r²SCAN+rVV10", "starting_structure": "a calculated one from the Alexandria database"}, "values": {"band_gap_eV": 3.74, "gap_type": "direct", "valence_top_at": "Γ", "conduction_bottom_at": "Γ", "least_direct_gap_eV": 3.74, "band_gap_with_spin_orbit_eV": 3.67}, "ground_state": {"method": "r²SCAN+rVV10", "program": "dft", "energy_above_hull_meV_per_atom": 72, "band_gap_eV": 2.98, "magnetic_order": "none"}, "notes_on_the_results": {"notes": ["The gap with spin–orbit coupling is HSE06's, less the 0.07 eV that the coupling takes from the gap in r²SCAN on this structure."]}, "run_times": {"this_property": ["HSE06 single point with band energies (12 atoms, 30 k-points, bands at 4 k-points): 36 s on 16 vCPUs (Intel Xeon).", "r²SCAN single point, 2 runs (12 atoms): 18 s (30 k-points) and 36 s (100 k-points) on 4 vCPUs (Intel Xeon).", "r²SCAN single point with band energies (12 atoms, 30 k-points, bands at 64 k-points): 7 s on 16 vCPUs (AMD EPYC).", "r²SCAN single point with band energies (12 atoms, 30 k-points, bands at 12 k-points): 27 s on 4 vCPUs (Intel Xeon).", "r²SCAN+SOC single point with band energies (12 atoms, 30 k-points, with a search for the band edges over many further k-points): 74 s on 16 vCPUs (Intel Xeon).", "Together these used 37 vCPU-minutes.", "Of these, the runs added for a study of the band edges with spin–orbit coupling (methods run: r²SCAN, r²SCAN+SOC) used 27 vCPU-minutes.", "A calculation may also rest on runs that weren't added for it."]}}